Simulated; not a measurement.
{"formula": "Sr2CaMoN4", "space_group": "Pmn2_1", "property": "elastic stiffness", "method": {"name": "r²SCAN, from the stresses under strains of about 1% with the atoms relaxed, at 0 K", "program": "dft", "known_error": "In our tests of r²SCAN on semiconductors and insulators without moments, the bulk modulus was typically 6% from the measured one (167 crystals), and the shear modulus 4%, mostly too high (57)."}, "notes": ["The constants are the independent ones, in Voigt's notation, with x along a and y in the plane of a and b.", "The remaining notes are on the crystal's structure and ground state.", "The gap in r²SCAN is typically 20 to 30% too narrow, by our tests."], "structure": {"cell": {"a": 7.679, "b": 6.891, "c": 5.567}, "sites": [["Sr", "4b", 0.2437, 0.1753, 0], ["Ca", "2a", 0, 0.3581, 0.4923], ["Mo", "2a", 0, 0.6703, 0.9641], ["N", "2a", 0, 0.411, 0.0662], ["N", "2a", 0, 0.6623, 0.6357], ["N", "4b", 0.2098, 0.8035, 0.0379]], "relaxed_in": "r²SCAN", "starting_structure": "a calculated one from the Alexandria database"}, "values": {"bulk_modulus_GPa": null, "shear_modulus_GPa": null, "young_modulus_GPa": null, "poisson_ratio": null, "elastically_stable": false, "elastic_constants_GPa": {"C11": 112, "C12": 77.5, "C13": 59.5, "C22": 129, "C23": 74.2, "C33": 78.1, "C44": 44.7, "C55": 41.8, "C66": -6.5}, "density_g_per_cm3": 4.14}, "ground_state": {"method": "r²SCAN", "program": "dft", "energy_above_hull_meV_per_atom": 67, "magnetic_order": "none"}, "notes_on_the_results": {"notes": ["The crystal is mechanically unstable, and has no moduli: the strain ε₆ lowers its energy."]}, "run_times": {"this_property": ["r²SCAN relaxation in a fixed cell for the elastic constants, 7 runs (16 atoms, 72 k-points): from 13 s (3 steps) to 32 s (5 steps) on 16 vCPUs, summing to 2.5 min."]}}